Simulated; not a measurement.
{"formula": "MgCdO2", "space_group": "Cm", "property": "band gap", "method": {"name": "HSE06, without phonons or spin–orbit coupling, but for the values that name the coupling", "program": "dft", "known_error": "In our tests on 31 oxides and halides of Zn, Cd, Ga, In, Ge, Sn or Sb, HSE06's gap was nearly always narrower than the measured one, by 0.55 eV on average."}, "caution": "The crystal's structure or ground state is in some doubt; see the notes after the results.", "values": {"band_gap_eV": 2.42, "gap_type": "direct", "valence_top_at": "Γ", "conduction_bottom_at": "Γ", "least_direct_gap_eV": 2.42, "band_gap_with_spin_orbit_eV": 2.42}, "structure": {"cell": {"a": 11.229, "b": 3.363, "c": 5.952, "beta": 99.67}, "sites": [["Mg", "2a", 0, 0, 0], ["Mg", "2a", 0.2581, 0, 0.7583], ["Cd", "2a", 0.5074, 0, 0.5137], ["Cd", "2a", 0.7488, 0, 0.2342], ["O", "2a", 0.0811, 0, 0.7308], ["O", "2a", 0.3088, 0, 0.4593], ["O", "2a", 0.549, 0, 0.1668], ["O", "2a", 0.8222, 0, 0.9148]], "relaxed_in": "r²SCAN", "starting_structure": "a calculated one from the Alexandria database"}, "ground_state": {"method": "r²SCAN", "program": "dft", "energy_above_hull_meV_per_atom": 121, "band_gap_eV": 1.46, "magnetic_order": "none"}, "notes_on_the_results": {"notes": ["Spin–orbit coupling doesn't change the gap in r²SCAN on this structure, and so is taken not to change HSE06's.", "The remaining notes are on the crystal's structure and ground state.", "Another structure of this formula, one from OQMD in space group R-3m, lies 62 meV per atom below the crystal."]}, "run_times": {"this_property": ["HSE06 single point (8 atoms, 128 k-points): 19 s on 16 vCPUs (AMD EPYC).", "r²SCAN+SOC single point with band energies (8 atoms, 80 k-points, with a search for the band edges over many further k-points): 14 s on 16 vCPUs (AMD EPYC).", "Together these used 8.8 vCPU-minutes.", "Of these, the runs added for a study of the band edges with spin–orbit coupling (methods run: r²SCAN+SOC) used 3.7 vCPU-minutes.", "A calculation may also rest on runs that weren't added for it."]}}